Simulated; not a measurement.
{"title": "The residual resistivity of amorphous Rh65C35", "composition, at.%": {"Rh": 65.0, "C": 35.0}, "series": ["The residual resistivity of amorphous Rh–C"], "method": "The Kubo–Greenwood formula, summed by our own script on the levels and velocities of plane-wave PAW DFT in VASP 6.6.1, in r²SCAN, PBEsol and LDA, all on structures that PBEsol relaxed at 520 eV on 2×2×2 k-points. Each method has one self-consistent run on each cell, on 8 other inequivalent k-points, at 400 eV, with a Gaussian smearing of 0.1 eV and the PBE PAW datasets C and Rh. The runs have no spin, and no moments were tried. A periodic cell conducts perfectly by itself, so each one's conductivity, as a mean over directions, was summed with an added scattering rate η of 0.1 to 0.5 eV (a Lorentzian's half width), and fitted to 1/(ρ + aη) + cη. The result is the cells' mean ρ, and the extrapolation is our own. The atoms are at rest, so it leaves out phonons, as well as grain boundaries, surfaces, spin–orbit coupling and localisation beyond the cell.", "structures found by": "Three glasses of 140 atoms in a cube were quenched on the learned potential PET-MAD-XS, which has no spin, with every mass set to 40 u. Each random packing was held at 4200 K for 4 ps, cooled to 1260 K at a fixed volume, in 20 ps, and then further at zero pressure. The learned potential PET-MAD relaxed its atoms, and PBEsol then relaxed those and its volume. That is a far faster quench than any real one, and a deposited film may be less dense, differently ordered, partly crystalline or of several phases.", "our tests": "We haven't tested the size of the glass's cell, or the speed of its quench.", "lab check": "This method missed its lab check on glasses. r²SCAN (or PBEsol, for one with moments) was off by a factor of 1.5 on average, where our limit for passing is 1.35, against the measured resistivities of 14 amorphous alloys of transition metals with Si, Al or N. It was too low for 12 of them, and sevenfold too low for the richest in Si. It also put two of Ti with Si in the wrong order, among three pairs that differ only in composition. All were of two elements, only one had N, and none had Cu, Ru, Rh, Ir, B, C, O or two transition metals.", "results": {"r²SCAN": {"the residual resistivity, in µΩ·cm": 139, "the same from each cell alone, µΩ·cm": [135, 137, 147], "the same from η of 0.2 to 0.6 eV, µΩ·cm": 139, "states at the Fermi level, per eV and atom": 0.63}, "PBEsol": {"the residual resistivity, in µΩ·cm": 137, "the same from each cell alone, µΩ·cm": [133, 133, 146], "the same from η of 0.2 to 0.6 eV, µΩ·cm": 137, "states at the Fermi level, per eV and atom": 0.68}, "LDA": {"the residual resistivity, in µΩ·cm": 137, "the same from each cell alone, µΩ·cm": [133, 133, 146], "the same from η of 0.2 to 0.6 eV, µΩ·cm": 137, "states at the Fermi level, per eV and atom": 0.68}}, "the methods' range, as % of their mean": 1, "each element's rough share of the states at the Fermi level within the atoms' spheres, in r²SCAN, %": {"Rh": 96, "C": 4}, "the relaxed cells, in PBEsol": {"density, g/cm³": 9.96, "shortest and typical distance from an atom of the first element to the nearest of the second, Å": {"C–C": [1.4, 2.93], "C–Rh": [1.88, 1.96], "Rh–Rh": [2.49, 2.66]}}, "the first cell": {"vectors, Å": [[11.834, 0.0, 0.0], [0.0, 11.834, 0.0], [0.0, 0.0, 11.834]], "atoms, Å": [["C", 5.15, 9.18, 2.37], ["C", 2.77, 6.58, 3.65], ["C", 1.37, 0.17, 0.77], ["C", 4.51, 2.94, 2.61], ["C", 7.18, 3.17, 5.15], ["C", 11.06, 10.68, 5.69], ["C", 11.21, 1.85, 10.36], ["C", 4.9, 9.23, 9.91], ["C", 9.98, 6.35, 9.78], ["C", 2.79, 7.25, 6.95], ["C", 6.79, 0.57, 9.64], ["C", 5.76, 3.92, 9.76], ["C", 7.73, 10.21, 11.6], ["C", 2.71, 7.19, 11.6], ["C", 8.86, 0.65, 3.7], ["C", 4.76, 9.72, 6.24], ["C", 11.18, 6.77, 2.43], ["C", 4.98, 11.75, 0.87], ["C", 1.0, 0.97, 7.25], ["C", 8.36, 3.73, 8.57], ["C", 4.68, 2.13, 7.16], ["C", 1.5, 8.93, 2.47], ["C", 2.7, 3.94, 6.02], ["C", 11.69, 7.46, 6.91], ["C", 9.38, 5.79, 5.77], ["C", 7.6, 9.81, 4.91], ["C", 5.75, 5.79, 6.81], ["C", 10.09, 10.34, 2.03], ["C", 11.35, 2.58, 4.84], ["C", 7.92, 4.22, 0.04], ["C", 5.99, 5.82, 3.43], ["C", 7.86, 9.92, 8.16], ["C", 3.19, 4.89, 9.21], ["C", 10.75, 5.99, 1.33], ["C", 1.78, 9.52, 9.48], ["C", 0.44, 9.97, 5.58], ["C", 10.89, 9.86, 10.51], ["C", 0.96, 4.03, 2.78], ["C", 8.36, 7.4, 3.17], ["C", 9.37, 3.82, 2.9], ["C", 5.23, 0.45, 4.06], ["C", 3.6, 1.67, 10.56], ["C", 9.44, 1.26, 7.27], ["C", 8.92, 9.0, 8.04], ["C", 2.36, 0.3, 4.2], ["C", 2.32, 10.59, 8.73], ["C", 5.02, 5.77, 0.7], ["C", 11.7, 4.54, 7.93], ["C", 1.22, 3.94, 11.16], ["Rh", 5.21, 3.78, 1.0], ["Rh", 4.19, 9.95, 8.14], ["Rh", 6.94, 5.83, 0.35], ["Rh", 1.77, 10.91, 6.85], ["Rh", 1.93, 5.75, 10.47], ["Rh", 2.06, 10.16, 1.11], ["Rh", 10.12, 6.87, 4.17], ["Rh", 8.3, 0.05, 8.28], ["Rh", 4.2, 10.4, 11.32], ["Rh", 9.93, 1.85, 0.05], ["Rh", 11.64, 2.82, 6.85], ["Rh", 8.55, 9.43, 3.0], ["Rh", 5.73, 3.89, 3.82], ["Rh", 3.29, 8.61, 5.69], ["Rh", 5.65, 0.69, 8.04], ["Rh", 4.05, 6.24, 7.99], ["Rh", 5.62, 9.32, 4.37], ["Rh", 9.71, 7.51, 6.85], ["Rh", 0.53, 4.7, 0.97], ["Rh", 5.86, 1.73, 5.54], ["Rh", 7.81, 7.88, 5.03], ["Rh", 2.65, 3.37, 2.04], ["Rh", 8.57, 7.53, 9.39], ["Rh", 5.86, 7.57, 9.75], ["Rh", 7.14, 11.58, 4.14], ["Rh", 7.47, 5.08, 5.79], ["Rh", 2.65, 5.91, 5.52], ["Rh", 4.5, 7.68, 0.41], ["Rh", 3.24, 0.93, 0.66], ["Rh", 4.2, 3.06, 8.98], ["Rh", 4.18, 5.69, 2.58], ["Rh", 1.44, 8.4, 7.74], ["Rh", 5.42, 1.08, 11.07], ["Rh", 6.41, 10.4, 1.27], ["Rh", 11.29, 11.55, 0.96], ["Rh", 10.75, 9.37, 8.64], ["Rh", 6.63, 7.45, 7.33], ["Rh", 11.07, 6.63, 11.33], ["Rh", 10.52, 11.26, 3.8], ["Rh", 0.94, 5.93, 3.4], ["Rh", 11.61, 6.47, 8.68], ["Rh", 6.37, 7.56, 2.43], ["Rh", 0.93, 1.72, 9.07], ["Rh", 9.64, 9.6, 0.16], ["Rh", 7.96, 2.6, 6.95], ["Rh", 9.62, 4.34, 1.06], ["Rh", 8.08, 0.21, 11.1], ["Rh", 4.67, 4.02, 6.44], ["Rh", 9.83, 2.29, 8.93], ["Rh", 0.7, 2.09, 0.05], ["Rh", 6.58, 10.34, 6.69], ["Rh", 8.82, 4.8, 10.21], ["Rh", 9.91, 4.13, 4.75], ["Rh", 9.77, 1.44, 5.31], ["Rh", 4.1, 11.44, 5.53], ["Rh", 11.36, 8.8, 2.56], ["Rh", 11.82, 5.56, 6.11], ["Rh", 11.03, 0.03, 7.37], ["Rh", 1.88, 4.39, 7.82], ["Rh", 4.21, 10.97, 2.7], ["Rh", 9.67, 4.84, 7.6], ["Rh", 1.31, 11.41, 10.7], ["Rh", 7.95, 5.4, 3.07], ["Rh", 0.67, 0.81, 5.15], ["Rh", 8.06, 2.47, 3.49], ["Rh", 11.56, 4.04, 9.93], ["Rh", 7.15, 2.61, 9.74], ["Rh", 9.21, 10.14, 6.11], ["Rh", 0.57, 8.06, 5.19], ["Rh", 7.39, 8.34, 11.55], ["Rh", 5.26, 6.6, 5.05], ["Rh", 8.74, 0.13, 1.85], ["Rh", 3.03, 3.34, 11.33], ["Rh", 10.53, 11.72, 10.13], ["Rh", 9.1, 7.24, 1.35], ["Rh", 1.64, 10.31, 4.0], ["Rh", 7.53, 2.49, 0.65], ["Rh", 1.39, 0.94, 2.59], ["Rh", 1.43, 7.41, 1.15], ["Rh", 6.6, 10.3, 9.71], ["Rh", 3.35, 8.34, 2.99], ["Rh", 6.71, 4.99, 8.45], ["Rh", 11.23, 2.77, 2.8], ["Rh", 3.27, 0.45, 9.1], ["Rh", 3.6, 1.79, 4.04], ["Rh", 1.38, 3.44, 4.63], ["Rh", 0.58, 8.77, 10.8], ["Rh", 4.73, 5.32, 10.56], ["Rh", 5.69, 1.31, 2.22], ["Rh", 2.76, 1.96, 6.68], ["Rh", 3.16, 8.15, 9.94]]}, "notes_on_the_results": {"doubts": ["Up to 16 of a cell's light atoms ended within 1.6 Å of another, and so are bonded to each other."]}, "run_times": ["melting and quenching, on the learned potential PET-MAD-XS, 3 runs (140 atoms): 1,461 to 1,486 s each on 4 vCPUs (AMD EPYC).", "relaxations with the learned potential PET-MAD, and not DFT, 3 runs (140 atoms): 33 to 44 s each on 4 vCPUs (Intel Xeon).", "PBEsol relaxation, in VASP, 6 runs (140 atoms): 334 to 2,849 s each on 32 vCPUs (AMD EPYC, Intel Xeon).", "r²SCAN single point with optical matrix elements, in VASP, 3 runs (140 atoms): 695 to 1,522 s each on 32 vCPUs (AMD EPYC).", "PBEsol single point with optical matrix elements, in VASP, 3 runs (140 atoms): 526 to 949 s each on 32 vCPUs (AMD EPYC, Intel Xeon).", "LDA single point with optical matrix elements, in VASP, 3 runs (140 atoms): 501 to 1,100 s each on 32 vCPUs (AMD EPYC, Intel Xeon)."]}